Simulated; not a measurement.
{"formula": "Cs3PmV2O8", "space_group": "P-3m1", "property": "effective masses", "method": {"name": "r²SCAN without spin–orbit coupling or phonons, as the bare bands' conductivity masses, averaged over each edge's carriers at 300 K", "program": "Our DFT code and BoltzTraP2 26.3.1"}, "notes": ["A carrier's mass is the harmonic mean over directions.", "The distance to the next band is the least at one k-point, among the states within 0.1 eV of the edge.", "Real 4f levels, which are left out, can lie within the gap, and then take the place of a band edge.", "Coordinates of k are in the reciprocal axes of the conventional cell.", "The remaining notes are on the crystal's structure and ground state.", "Pm is calculated as trivalent, with its 4f electrons held in the core, so their moment and levels are left out. Its PAW file is pslibrary's, regenerated with an added f projector that was set by agreement with VASP.", "The gap in r²SCAN is usually too narrow, but the 4f levels that are left out, above all Pr's and Tb's, can really lie inside a wide gap, and make the real one narrower still."], "caution": "Some of these results are doubtful; see the notes after them.", "values": {"electron_mass_mₑ": 1.3, "electron_masses_by_direction_mₑ": {"in the ab plane": 1.1, "along c": 2.5}, "electron_density_of_states_mass_mₑ": 2.1, "effective_density_of_conduction_states_at_300_K_per_cm3": 7.6e+19, "conduction_bottom_at": "Γ", "distance_to_the_next_conduction_band_eV": 0.0, "hole_mass_mₑ": 5.8, "hole_masses_by_direction_mₑ": {"in the ab plane": 7.1, "along c": 4.3}, "hole_density_of_states_mass_mₑ": 17, "effective_density_of_valence_states_at_300_K_per_cm3": 1.7e+21, "valence_top_at": "near k = (0.29, 0, 0.22)", "distance_to_the_next_valence_band_eV": 0.0}, "structure": {"cell": {"a": 6.185, "c": 8.344}, "sites": [["Cs", "1a", 0, 0, 0], ["Cs", "2d", "1/3", "2/3", 0.2765], ["Pm", "1b", 0, 0, 0.5], ["V", "2d", "1/3", "2/3", 0.7288], ["O", "2d", "1/3", "2/3", 0.9272], ["O", "6i", 0.1798, 0.8202, 0.6618]], "relaxed_in": "r²SCAN", "starting_structure": "a calculated one from the Alexandria database"}, "ground_state": {"method": "r²SCAN", "program": "our DFT code", "energy_above_hull_meV_per_atom": 0, "magnetic_order_without_4f_moments": "none"}, "notes_on_the_results": {"notes": ["Two bands meet at the conduction bottom, to within 5 meV."], "on_the_method": {"known_error": "We have no test on bands as narrow as its holes', whose masses depend strongly on the functional, and whose real carriers often hop as small polarons."}}, "run_times": {"this_property": ["Our DFT code, r²SCAN single point with band energies, 2 runs (14 atoms, 36 k-points): 7 s (bands at 1 k-point) and 13 s (bands at 31 k-points) on 4 vCPUs (Intel Xeon).", "Our DFT code, r²SCAN single point with band energies, 4 runs (14 atoms, 36 k-points): from 17 s (bands at 206 k-points) to 39 s (bands at 320 k-points) on 16 vCPUs (Intel Xeon), summing to 95 s.", "BoltzTraP2, band interpolation and Boltzmann transport (14 atoms, 8 bands, 406 irreducible k-points): 5 s on 4 vCPUs (Intel Xeon).", "Together these used 27 vCPU-minutes."]}}